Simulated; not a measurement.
{"formula": "Sc6CAs2", "space_group": "P2_1/c", "property": "relaxed structure and formation energy", "method": {"name": "r²SCAN", "program": "dft", "known_error": "On compounds other than oxides and halides in our tests, it missed measured formation enthalpies by 0.06 eV per atom and volumes by 1.6% on average. Its competing phases and elements may have used any of our builds. Put on one zero, their energies agreed within 0.13 meV per atom in nine of ten, but about one magnetic run in fifty ended in another state."}, "notes": ["A learned potential took the relaxation's first steps, and DFT finished it. No distortion of lower symmetry was looked for, except any that an order of spins or orbitals brings, so the crystal may be unstable against one.", "The hull is built from a list of measured and predicted phases of these elements, in the same method. Most of those were relaxed by a learned potential and then loosely by DFT, which in a few left the potential's cell as it was.", "In our tests the cohesive energies of 22 transition metals missed by 0.4 eV per atom on average, and a compound carries its elements' errors in proportion.", "The states at the Fermi level are averaged over about 0.1 eV.", "A label such as Sc1 counts that element's sites, in the structure's order.", "Our list of phases has no other structure of this formula, so none was compared."], "caution": "Some of these results are doubtful; see the notes after them.", "structure": {"cell": {"a": 5.846, "b": 6.967, "c": 10.244, "beta": 122.6}, "sites": [["Sc", "4e", 0.1247, 0.03, 0.2491], ["Sc", "4e", 0.1948, 0.7008, 0.0515], ["Sc", "4e", 0.3748, 0.1682, 0.0501], ["C", "2a", 0, 0, 0], ["As", "4e", 0.3169, 0.1141, 0.7502]], "relaxed_in": "r²SCAN", "before_relaxation": {"source": "a calculated one from the Alexandria database", "space_group": "P2_1/c", "cell": {"a": 5.82, "b": 7.035, "c": 10.27, "beta": 122.94}, "sites": [["Sc", "4e", 0.1336, 0.029, 0.2512], ["Sc", "4e", 0.1914, 0.7016, 0.0493], ["Sc", "4e", 0.376, 0.1651, 0.0491], ["C", "2a", 0, 0, 0], ["As", "4e", 0.3133, 0.1122, 0.7456]]}}, "values": {"formation_energy_eV_per_atom": -0.936, "energy_above_hull_meV_per_atom": 1, "cohesive_energy_eV_per_atom": 5.1, "band_gap_eV": 0.0, "states_at_fermi_level_per_eV_per_atom": 0.57, "unenhanced_sommerfeld_coefficient_mJ_per_K2_per_mol_of_atoms": 1.33, "density_g_per_cm3": 4.08, "volume_Å3_per_atom": 19.53, "magnetic_order": "ferromagnetic", "kind_of_order_is_decided_in_this_method": true, "net_moment_μB_per_formula_unit": 1.64, "dimensions_of_bonding": 3, "is_polar": false, "nearest_neighbours_Å": {"Sc–C": 2.25, "Sc–As": 2.71}, "neighbours": {"Sc1": "1 C at 2.25 Å, 3 As (1 at 2.72, 1 at 2.77 and 1 at 3.41 Å) and 9 Sc at 3.19 to 3.63 Å", "Sc2": "1 C at 2.30 Å, 3 As (1 at 2.77, 1 at 2.81 and 1 at 2.98 Å) and 10 Sc at 3.04 to 3.63 Å", "Sc3": "1 C at 2.29 Å, 3 As (2 at 2.71 and 1 at 2.93 Å) and 9 Sc at 3.04 to 3.56 Å", "C": "6 Sc (2 at 2.25, 2 at 2.29 and 2 at 2.30 Å) [CSc₆ octahedron, angles 83 to 97°]", "As": "9 Sc (8 at 2.71 to 2.98 and 1 at 3.41 Å)"}, "lowest_mixture_of_other_formulas": [{"formula": "Sc3CAs", "space_group": "Cmcm", "share_of_atoms": 0.556, "formation_energy_eV_per_atom": -1.022, "structure_is_from": "OQMD"}, {"formula": "Sc7As3", "space_group": "I4/mcm", "share_of_atoms": 0.37, "formation_energy_eV_per_atom": -0.996, "structure_is_from": "the Materials Project"}, {"formula": "Sc", "share_of_atoms": 0.074}], "energy_above_that_mixture_meV_per_atom": 1}, "notes_on_the_results": {"notes": ["Through its 1 C and 3 As, Sc1 shares a face with 1 Sc, edges with 4 Sc, and corners with 18 Sc (Sc–As/C–Sc 70 to 180°). Through its 1 C and 3 As, Sc2 shares edges with 7 Sc, and corners with 15 Sc (Sc–As/C–Sc 70 to 180°). Through its 1 C and 3 As, Sc3 shares a face with 1 Sc, edges with 5 Sc, and corners with 16 Sc (Sc–As/C–Sc 70 to 180°).", "The formation energy is relative to hcp Sc (ferromagnetic in r²SCAN, unlike the real metal; the moments lower that metal by about 40 meV per Sc atom), graphite and black As (not its usual form).", "The relaxed crystal is itself among the listed phases, one from Alexandria.", "DFT often gives a metal weak moments that the real one lacks, so this one's may not be real."]}, "run_times": {"relaxation_and_ground_state": ["The learned potential PET-MAD, first guess at the structure, which DFT may not use (18 atoms): 14 s on 4 vCPUs (AMD EPYC).", "r²SCAN single point (18 atoms, 24 k-points, spin-polarised): 44 s on 4 vCPUs (AMD EPYC).", "r²SCAN single point, 11 runs (18 atoms): from 9 s (120 k-points, light settings) to 88 s (120 k-points, spin-polarised, light settings) on 16 vCPUs (AMD EPYC), summing to 8.7 min.", "r²SCAN relaxation, 2 runs (18 atoms, 120 k-points, 6 steps): 25 s and 1.7 min (spin-polarised) on 16 vCPUs (AMD EPYC).", "r²SCAN single point with band energies (18 atoms, 240 k-points, bands at 216 k-points, spin-polarised): 1.9 min on 16 vCPUs (AMD EPYC).", "Together these used 3.4 vCPU-hours."]}}